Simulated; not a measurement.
{"material": "amorphous Y₄₁Zr₃₈Hf₂₁ oxide", "nominal_atomic_percent": {"Hf": 7.51, "O": 64.22, "Y": 14.67, "Zr": 13.6}, "how_its_cells_were_made": "The learned potential PET-MAD-S 1.6 cooled 6 melts of about 100 atoms (starting temperature 3900 to 4500 K) at 85 to 300 K/ps, with its pressure corrected to DFT's, to 45% of their starting temperature, and then to 300 K in a few ps. VASP, in r²SCAN+rVV10 without spin, then relaxed each glass's atoms and volume at 0 K. Springs kept the hot anions from pairing. So fast a quench leaves more disorder than a real glass has, and the composition may really crystallise or unmix.", "cell": "Number 4 of 6. One cell's values scatter about the glass's.", "atoms_in_the_cell": {"Hf": 8, "O": 63, "Y": 14, "Zr": 13}, "structure": {"method": "A learned potential's quench, last relaxed in r²SCAN+rVV10 by our DFT code.", "cubic_cell_side_angstrom": 10.917, "positions_angstrom": {"Hf": [[5.15, 9.56, 8.36], [3.13, 4.48, 5.26], [0.18, 4.27, 9.63], [1.45, 1.41, 0.6], [0.01, 2.48, 3.54], [9.28, 0.63, 10.06], [0.19, 4.26, 6.38], [8.61, 6.37, 7.35]], "O": [[9.75, 5.63, 5.63], [9.98, 2.86, 5.44], [4.25, 5.65, 6.53], [4.03, 8.61, 4.22], [3.97, 3.34, 1.5], [4.09, 2.98, 9.56], [7.43, 4.59, 7.03], [7.07, 7.25, 6.56], [6.92, 10.04, 7.59], [6.73, 8.28, 3.98], [4.72, 6.05, 1.24], [10.47, 10.74, 8.62], [9.75, 7.98, 6.84], [1.62, 8.37, 6.97], [4.3, 8.45, 6.84], [5.5, 0.92, 2.39], [1.64, 0.09, 6.95], [8.25, 6.73, 9.28], [4.8, 9.12, 1.55], [1.02, 6.84, 3.57], [5.05, 10.84, 10.08], [3.37, 0.86, 1.0], [3.12, 8.84, 9.3], [7.49, 1.08, 10.85], [0.71, 2.84, 7.79], [9.56, 8.32, 4.17], [6.62, 5.62, 3.88], [8.84, 2.64, 3.04], [1.93, 6.04, 1.14], [7.16, 2.26, 5.12], [4.34, 3.31, 4.08], [10.22, 0.56, 3.68], [3.83, 5.85, 3.87], [8.66, 1.5, 8.03], [7.56, 7.55, 1.01], [6.31, 2.34, 8.06], [9.02, 5.47, 2.76], [3.72, 0.19, 4.3], [0.23, 8.11, 9.61], [7.6, 10.27, 2.56], [6.91, 4.18, 9.99], [10.1, 7.76, 1.65], [1.97, 0.21, 9.89], [1.51, 3.11, 10.6], [8.78, 9.61, 10.46], [4.48, 5.82, 9.29], [1.36, 3.56, 4.74], [8.76, 0.21, 5.75], [9.81, 4.69, 8.08], [1.25, 9.29, 4.65], [5.92, 8.41, 9.8], [3.51, 3.2, 6.76], [6.46, 10.71, 4.99], [9.55, 2.85, 10.14], [10.13, 5.5, 0.06], [1.71, 5.38, 9.13], [1.99, 9.25, 1.51], [1.55, 5.79, 6.19], [10.58, 0.59, 0.71], [4.26, 0.16, 7.23], [1.62, 1.57, 2.66], [0.05, 3.79, 2.04], [6.63, 3.67, 1.69]], "Y": [[0.13, 9.6, 2.76], [2.93, 6.8, 7.95], [5.31, 7.04, 5.21], [8.11, 4.19, 4.7], [2.86, 1.7, 8.15], [8.02, 9.05, 5.76], [10.51, 1.02, 6.78], [8.69, 3.78, 1.14], [6.79, 9.83, 0.43], [6.24, 6.42, 10.47], [5.13, 4.18, 7.95], [5.48, 2.09, 0.14], [3.21, 4.73, 10.79], [3.12, 7.43, 2.45]], "Zr": [[6.92, 0.98, 6.73], [8.12, 0.85, 3.82], [5.45, 9.97, 3.43], [0.35, 7.58, 5.43], [3.43, 9.89, 0.18], [3.01, 9.83, 5.79], [8.08, 3.37, 8.61], [1.16, 9.56, 8.63], [9.49, 7.7, 10.57], [0.18, 5.86, 2.02], [3.72, 1.71, 2.96], [8.2, 7.32, 2.89], [5.19, 4.65, 2.64]]}}, "density": {"method": "The volume that VASP's r²SCAN+rVV10 gave after the learned potential's quench.", "known_error": "It was 4% from the measured density (root mean square) in 45 oxide glasses and dense films.", "g_per_cm3": 6.21}, "thermal_conductivity": {"method": "Calculated by the harmonic theory of Allen and Feldman, in r²SCAN+rVV10 without spin, by our plane-wave PAW DFT code. That relaxed the cell's atoms again at its volume, to 0.003 eV/Å, and found its force constants by perturbation theory, at 500 eV and Γ. They were interpolated to 4×4×4 wavevectors, with the long-ranged forces of the Born charges. A mode's diffusivity sums its couplings to the others by the heat flux, and we gave that sum's delta function a Gaussian's standard deviation of 1.1 meV, which is four spacings of the lower half of the modes. The modes have Bose–Einstein statistics, and the structure is frozen at every temperature. Anharmonicity, the long free paths of sound waves, any electrons' heat and a film's interfaces are left out.", "known_error": "It usually reads low, and it failed its check on films. For about 55 bulk oxide glasses at room temperature, it gave a median 0.8 of the measured value, and 0.65 to 1.1 for eight in ten. About a quarter of those were measured as diffusivities, which we multiplied by our own heat capacities. For 19 oxide and nitride films the median was 0.8 too, but that range was 0.5 to 1.6, and it predicted the changes between one laboratory's films no better than assuming none. In–Zn and In–Ga–Zn oxides read 0.45 to 0.75, and no oxide of Hf or Zr could be checked. Other temperatures are nearly unchecked, and the cold values can be much lower still, as Si₃N₄'s was at 100 K.", "at_300_k_w_per_m_k": 0.888, "along_x_y_and_z_at_300_k_w_per_m_k": [0.895, 0.876, 0.893], "by_temperature_w_per_m_k": {"100 K": 0.441, "150 K": 0.619, "200 K": 0.743, "250 K": 0.829, "300 K": 0.888, "400 K": 0.96, "500 K": 0.998, "600 K": 1.02}}, "dielectric_response": {"method": "Perturbation theory in r²SCAN+rVV10 by our DFT code, on a shifted 2×2×2 mesh, with the ions' part from the harmonic modes at Γ. One soft mode can dominate that part in a cell.", "known_error": "These weren't themselves checked against measurements. In 356 oxide cells both constants were a median 2% above those of a method in VASP, whose static constant erred by about 25% against measured oxides. That one was 1.6 to 1.8 times too high for five of nine films with much La or Zr, and only 0.4 to 0.6 of the four highest measured constants, those of Nb₂O₅, SrTa₂O₆, LaLuO₃ and a bismuth borate.", "electronic_dielectric_constant": 4.21, "static_dielectric_constant": 19.3, "mean_born_charges_e": {"Hf": 4.78, "O": -2.49, "Y": 3.9, "Zr": 4.93}}, "notes_on_the_results": {"remarks": ["2 of the 6 melts showed Bragg peaks at first, and ended amorphous only when cooled again, faster."]}, "run_times": ["r²SCAN+rVV10 relaxation, perturbation theory with a field and Allen–Feldman sums in our DFT code (98 atoms): 393 s on 16 vCPUs (AMD EPYC)."]}